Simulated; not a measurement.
{"material": "amorphous La₂₉Hf₂₆Al₂₄Zr₂₁ oxynitride with 6% N", "nominal_atomic_percent": {"Al": 8.94, "Hf": 9.69, "La": 10.8, "N": 3.76, "O": 58.98, "Zr": 7.82}, "how_its_cells_were_made": "The learned potential PET-MAD-S 1.6 cooled 6 melts of about 101 atoms (starting temperature 4300 to 4500 K) at 95 to 99 K/ps, with its pressure corrected to DFT's, to 45% of their starting temperature, and then to 300 K in a few ps. VASP, in r²SCAN+rVV10 without spin, then relaxed each glass's atoms and volume at 0 K. Springs kept the hot anions from pairing. So fast a quench leaves more disorder than a real glass has, and the composition may really crystallise or unmix.", "cell": "Number 5 of 6. One cell's values scatter about the glass's.", "atoms_in_the_cell": {"Al": 9, "Hf": 9, "La": 10, "N": 3, "O": 58, "Zr": 8}, "structure": {"method": "A learned potential's quench, last relaxed in r²SCAN+rVV10 by our DFT code.", "cubic_cell_side_angstrom": 10.922, "positions_angstrom": {"Al": [[5.58, 6.66, 6.75], [2.78, 6.47, 9.4], [8.71, 0.31, 9.92], [2.78, 6.33, 1.23], [3.78, 6.26, 4.08], [9.44, 0.72, 3.94], [4.77, 9.69, 6.97], [8.01, 7.31, 1.84], [8.76, 3.31, 9.25]], "Hf": [[7.4, 10.43, 1.58], [4.18, 3.05, 2.54], [0.46, 1.17, 8.91], [6.11, 0.99, 4.03], [10.89, 2.8, 2.65], [9.63, 3.11, 6.32], [2.63, 10.07, 9.4], [10.18, 10.11, 6.82], [0.69, 5.06, 8.23]], "La": [[6.54, 4.55, 4.95], [5.97, 5.33, 10.39], [0.16, 8.7, 3.1], [1.89, 7.85, 6.59], [7.57, 8.53, 4.85], [6.76, 8.76, 9.55], [4.96, 1.22, 10.46], [4.23, 9.22, 2.13], [2.23, 0.59, 5.1], [10.84, 7.96, 10.42]], "N": [[10.88, 7.03, 8.06], [0.64, 2.32, 0.83], [2.69, 5.63, 7.76]], "O": [[9.94, 7.27, 4.53], [10.75, 0.48, 2.76], [7.26, 6.59, 6.22], [7.74, 3.79, 10.56], [5.53, 3.66, 1.02], [7.77, 1.14, 0.34], [6.82, 7.2, 0.61], [2.79, 4.56, 1.52], [5.43, 4.98, 7.31], [8.74, 8.66, 7.03], [9.7, 6.77, 1.68], [3.96, 4.49, 4.09], [3.89, 3.71, 9.74], [7.8, 6.69, 9.04], [10.04, 2.23, 4.54], [2.23, 10.29, 2.89], [3.9, 6.58, 10.73], [9.64, 1.87, 9.7], [0.8, 10.27, 10.69], [3.39, 9.61, 5.94], [6.15, 9.93, 3.36], [9.9, 10.47, 8.79], [4.46, 10.35, 8.6], [8.61, 9.68, 10.91], [3.34, 10.36, 0.35], [4.2, 1.46, 4.02], [7.08, 2.12, 5.47], [6.0, 10.62, 6.06], [0.6, 9.52, 5.39], [5.76, 1.15, 1.87], [2.27, 8.13, 9.16], [1.02, 3.19, 8.95], [9.02, 3.7, 2.35], [5.14, 2.16, 8.02], [8.98, 10.56, 5.21], [8.45, 8.92, 2.58], [3.86, 6.95, 2.51], [9.56, 4.56, 8.23], [1.42, 5.55, 10.2], [8.01, 1.02, 2.97], [8.84, 4.64, 5.27], [7.23, 0.17, 8.88], [5.88, 9.84, 0.46], [7.54, 6.32, 3.28], [8.12, 2.68, 7.7], [10.63, 1.35, 6.96], [5.29, 8.12, 7.61], [2.79, 2.91, 6.23], [4.98, 6.87, 5.13], [3.25, 1.97, 1.11], [2.39, 1.24, 9.69], [2.17, 6.32, 4.77], [0.39, 4.65, 3.43], [0.41, 4.24, 6.31], [1.34, 10.44, 7.83], [1.85, 2.58, 3.6], [1.51, 7.6, 1.31], [6.19, 3.08, 3.3]], "Zr": [[1.66, 0.5, 1.22], [9.52, 5.62, 3.49], [6.68, 1.27, 7.28], [8.92, 6.61, 7.47], [1.9, 4.21, 4.87], [2.09, 3.42, 10.81], [7.37, 2.77, 1.52], [3.82, 3.79, 7.74]]}}, "density": {"method": "The volume that VASP's r²SCAN+rVV10 gave after the learned potential's quench.", "known_error": "It was 4% from the measured density (root mean square) in 45 oxide glasses and dense films.", "g_per_cm3": 6.29}, "thermal_conductivity": {"method": "Calculated by the harmonic theory of Allen and Feldman, in r²SCAN+rVV10 without spin, by our plane-wave PAW DFT code. That relaxed the cell's atoms again at its volume, to 0.003 eV/Å, and found its force constants by perturbation theory, at 500 eV and Γ. They were interpolated to 4×4×4 wavevectors, with the long-ranged forces of the Born charges. A mode's diffusivity sums its couplings to the others by the heat flux, and we gave that sum's delta function a Gaussian's standard deviation of 1.1 meV, which is four spacings of the lower half of the modes. The modes have Bose–Einstein statistics, and the structure is frozen at every temperature. Anharmonicity, the long free paths of sound waves, any electrons' heat and a film's interfaces are left out.", "known_error": "It usually reads low, and it failed its check on films. For about 55 bulk oxide glasses at room temperature, it gave a median 0.8 of the measured value, and 0.65 to 1.1 for eight in ten. About a quarter of those were measured as diffusivities, which we multiplied by our own heat capacities. For 19 oxide and nitride films the median was 0.8 too, but that range was 0.5 to 1.6, and it predicted the changes between one laboratory's films no better than assuming none. In–Zn and In–Ga–Zn oxides read 0.45 to 0.75, and no oxide of Hf or Zr could be checked. Other temperatures are nearly unchecked, and the cold values can be much lower still, as Si₃N₄'s was at 100 K.", "cautions": ["Some of these results are doubtful; see the notes after them."], "at_300_k_w_per_m_k": 0.817, "along_x_y_and_z_at_300_k_w_per_m_k": [0.795, 0.825, 0.831], "by_temperature_w_per_m_k": {"100 K": 0.407, "150 K": 0.56, "200 K": 0.674, "250 K": 0.758, "300 K": 0.817, "400 K": 0.892, "500 K": 0.934, "600 K": 0.959}, "notes_on_the_results": {"cautions": ["In this cell, some interpolated modes away from Γ are imaginary, and are left out."]}}, "dielectric_response": {"method": "Perturbation theory in r²SCAN+rVV10 by our DFT code, on a shifted 2×2×2 mesh, with the ions' part from the harmonic modes at Γ. One soft mode can dominate that part in a cell.", "known_error": "These weren't themselves checked against measurements. In 356 oxide cells both constants were a median 2% above those of a method in VASP, whose static constant erred by about 25% against measured oxides. That one was 1.6 to 1.8 times too high for five of nine films with much La or Zr, and only 0.4 to 0.6 of the four highest measured constants, those of Nb₂O₅, SrTa₂O₆, LaLuO₃ and a bismuth borate.", "electronic_dielectric_constant": 4.17, "static_dielectric_constant": 21.0, "mean_born_charges_e": {"Al": 2.8, "Hf": 4.76, "La": 4.22, "N": -3.11, "O": -2.4, "Zr": 4.8}}, "run_times": ["r²SCAN+rVV10 relaxation, perturbation theory with a field and Allen–Feldman sums in our DFT code (97 atoms): 633 s on 16 vCPUs (AMD EPYC)."]}